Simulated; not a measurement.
{"series": "Capture at the (-1/-2) level of K on a cation's site, in several hosts", "what_changes": "the host", "about": "These values are gathered from the members' own records, and the series may have further members that aren't given here. A pair of members is compared in the methods that have both. The methods disagree on it if two put it in opposite orders, each by more than any stated margin, and it's otherwise too close to tell if one is within that margin. Signs are counted likewise. A percentage is null where the mean size is within the margin. Agreement between methods doesn't show that they're right.", "quantities": [{"quantity": "the level above the valence band, in eV", "methods_and_checks": ["DFT, in supercells of 120 to 224 sites, with the screened hybrid HSE06, r²SCAN with 1/ε∞ of exact exchange (DD-r²SCAN), the middle-range hybrid HISS and plain r²SCAN. Each has its own band edges and its own curves, along the line between the two charges' minima. A small v is a vacancy. HSE06's levels passed their lab check, missing 55 measured ones, mostly in Si, Ge and GaN, by 0.13 eV on average (10% of the gap), while HISS's and r²SCAN's failed it. HSE06's differences within a host missed by 0.14 eV, nearly their own mean size, its only three in oxides were about 0.4 eV too shallow, and no gate oxide or silicon nitride was checked."], "members": [{"member": "K_Ga in wurtzite GaN", "HSE06": 1.58, "DD-r²SCAN": 1.89, "HISS": 2.01, "r²SCAN": 1.13}, {"member": "K_Ga in β-Ga₂O₃", "note": "It lies on site 2 of Ga's 2 kinds (6 O at a mean 2.00 Å in the crystal). -1 is never the stable charge. Its own record has further notes.", "DD-r²SCAN": 2.39, "HISS": 2.21}, {"member": "K_Al in wurtzite AlN", "note": "Its own record has further notes.", "HSE06": 2.17, "DD-r²SCAN": 2.75, "HISS": 2.67, "r²SCAN": 1.7}]}, {"quantity": "the mean of the two charges' relaxation energies, in eV", "methods_and_checks": ["DFT, in supercells of 120 to 224 sites, with the screened hybrid HSE06, r²SCAN with 1/ε∞ of exact exchange (DD-r²SCAN), the middle-range hybrid HISS and plain r²SCAN. Each has its own band edges and its own curves, along the line between the two charges' minima. A small v is a vacancy. These missed their lab check: 20 in HSE06, mostly in GaN, were too large by 0.17 eV on average (53% of their mean), as an offset and not a factor, though changes within a host were good to 28%."], "members": [{"member": "K_Ga in wurtzite GaN", "HSE06": 0.66, "DD-r²SCAN": 0.7, "HISS": 0.77, "r²SCAN": 0.45}, {"member": "K_Ga in β-Ga₂O₃", "note": "It lies on site 2 of Ga's 2 kinds (6 O at a mean 2.00 Å in the crystal). -1 is never the stable charge. Its own record has further notes.", "HSE06": 1.15, "DD-r²SCAN": 1.31, "HISS": 1.36, "r²SCAN": 0.78}, {"member": "K_Al in wurtzite AlN", "note": "Its own record has further notes.", "HSE06": 0.82, "DD-r²SCAN": 0.93, "HISS": 0.98, "r²SCAN": 0.65}], "agreement": {"margin": 0.03, "all methods": {"on_each_member's_sign": {"agree": 3, "disagree": 0}, "on_each_pair's_order": {"agree": 3, "disagree": 0}}, "DD-r²SCAN against HSE06": {"on_each_member's_sign": {"agree": 3, "disagree": 0}, "on_each_pair's_order": {"agree": 3, "disagree": 0}, "mean_difference": 0.103, "mean_absolute_difference_as_percent_of_the_mean_size": 11.8, "mean_absolute_difference_in_changes_between_members_as_percent_of_their_mean_size": 24.5}, "HISS against HSE06": {"on_each_member's_sign": {"agree": 3, "disagree": 0}, "on_each_pair's_order": {"agree": 3, "disagree": 0}, "mean_difference": 0.16, "mean_absolute_difference_as_percent_of_the_mean_size": 18.3, "mean_absolute_difference_in_changes_between_members_as_percent_of_their_mean_size": 20.4}, "r²SCAN against HSE06": {"on_each_member's_sign": {"agree": 3, "disagree": 0}, "on_each_pair's_order": {"agree": 3, "disagree": 0}, "mean_difference": -0.25, "mean_absolute_difference_as_percent_of_the_mean_size": 28.5, "mean_absolute_difference_in_changes_between_members_as_percent_of_their_mean_size": 40.8}}}, {"quantity": "the classical barrier to capturing an electron, in eV, where the level is in the gap and the curves give one under 2.5", "methods_and_checks": ["DFT, in supercells of 120 to 224 sites, with the screened hybrid HSE06, r²SCAN with 1/ε∞ of exact exchange (DD-r²SCAN), the middle-range hybrid HISS and plain r²SCAN. Each has its own band edges and its own curves, along the line between the two charges' minima. A small v is a vacancy. These missed their lab check: half of 16 in HSE06 were 0.12 to 2.3 eV where the measured activation energy is under 0.09, so a high one doesn't show that the real capture is slow."], "members": [{"member": "K_Ga in wurtzite GaN"}, {"member": "K_Ga in β-Ga₂O₃", "note": "It lies on site 2 of Ga's 2 kinds (6 O at a mean 2.00 Å in the crystal). -1 is never the stable charge. Its own record has further notes."}, {"member": "K_Al in wurtzite AlN", "note": "Its own record has further notes."}]}, {"quantity": "the classical barrier to capturing a hole, in eV, where the level is in the gap and the curves give one under 2.5", "methods_and_checks": ["DFT, in supercells of 120 to 224 sites, with the screened hybrid HSE06, r²SCAN with 1/ε∞ of exact exchange (DD-r²SCAN), the middle-range hybrid HISS and plain r²SCAN. Each has its own band edges and its own curves, along the line between the two charges' minima. A small v is a vacancy. These missed their lab check: half of 16 in HSE06 were 0.12 to 2.3 eV where the measured activation energy is under 0.09, so a high one doesn't show that the real capture is slow."], "members": [{"member": "K_Ga in wurtzite GaN", "note": "HSE06's, DD-r²SCAN's, HISS's and r²SCAN's rest on an extended curve."}, {"member": "K_Ga in β-Ga₂O₃", "note": "It lies on site 2 of Ga's 2 kinds (6 O at a mean 2.00 Å in the crystal). -1 is never the stable charge. Its own record has further notes. HSE06's, DD-r²SCAN's, HISS's and r²SCAN's rest on an extended curve.", "HSE06": 0.08, "r²SCAN": 0.08}, {"member": "K_Al in wurtzite AlN", "note": "Its own record has further notes. HSE06's, DD-r²SCAN's and HISS's rest on an extended curve."}]}]}